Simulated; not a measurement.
{"material": "amorphous Hf₅₅Zr₄₅ oxide", "nominal_atomic_percent": {"Hf": 18.33, "O": 66.67, "Zr": 15.0}, "how_its_cells_were_made": "The learned potential PET-MAD-S 1.6 cooled 6 melts of about 100 atoms (starting temperature 4200 to 4400 K) at 93 to 98 K/ps, with its pressure corrected to DFT's, to 45% of their starting temperature, and then to 300 K in a few ps. VASP, in r²SCAN+rVV10 without spin, then relaxed each glass's atoms and volume at 0 K. Springs kept the hot anions from pairing. So fast a quench leaves more disorder than a real glass has, and the composition may really crystallise or unmix.", "cell": "Number 6 of 6. One cell's values scatter about the glass's.", "atoms_in_the_cell": {"Hf": 19, "O": 68, "Zr": 15}, "structure": {"method": "A learned potential's quench, last relaxed in r²SCAN+rVV10 by our DFT code.", "cubic_cell_side_angstrom": 10.796, "positions_angstrom": {"Hf": [[0.88, 7.0, 7.39], [8.18, 0.67, 8.9], [0.73, 4.87, 1.05], [7.12, 9.19, 1.03], [5.36, 1.59, 10.45], [5.97, 8.7, 4.21], [0.83, 9.25, 5.23], [7.13, 5.91, 3.75], [3.01, 5.3, 9.38], [1.14, 3.84, 6.31], [2.25, 0.43, 8.3], [4.08, 9.53, 10.52], [10.29, 7.97, 2.42], [3.36, 1.55, 5.25], [8.35, 3.59, 0.75], [4.17, 8.0, 7.29], [10.2, 5.65, 4.27], [1.37, 7.98, 10.51], [0.04, 2.81, 9.18]], "O": [[5.54, 1.73, 5.73], [6.94, 4.7, 1.97], [6.16, 7.45, 7.53], [6.42, 4.29, 6.81], [1.24, 0.82, 2.22], [1.34, 8.78, 3.19], [10.2, 3.19, 7.23], [5.4, 8.1, 0.22], [5.0, 5.39, 9.86], [7.86, 7.44, 0.2], [8.93, 9.5, 2.31], [6.8, 2.3, 0.96], [0.06, 5.67, 6.18], [10.1, 0.83, 8.43], [6.52, 10.12, 2.76], [2.22, 8.08, 6.34], [0.99, 6.13, 2.7], [10.03, 10.49, 4.81], [3.16, 3.47, 5.9], [1.62, 5.05, 7.95], [9.42, 1.33, 2.19], [2.19, 6.1, 0.23], [1.14, 1.91, 5.22], [7.04, 1.93, 3.62], [8.41, 4.72, 4.8], [6.29, 1.48, 8.71], [4.25, 5.8, 7.45], [1.81, 3.7, 10.28], [4.06, 8.6, 3.39], [10.51, 7.65, 4.44], [9.28, 2.09, 4.69], [7.53, 9.83, 7.9], [4.93, 9.27, 5.92], [3.53, 1.3, 9.71], [8.37, 6.49, 8.07], [4.02, 1.8, 3.37], [1.57, 2.27, 7.89], [6.57, 7.51, 2.47], [4.52, 9.49, 8.52], [3.67, 0.24, 1.13], [2.49, 10.57, 4.64], [10.77, 7.39, 9.12], [9.03, 2.17, 10.22], [7.19, 10.14, 5.28], [7.51, 4.97, 10.19], [10.54, 6.79, 0.7], [2.93, 5.89, 4.61], [3.74, 0.61, 7.01], [2.11, 9.7, 9.65], [10.09, 4.51, 10.29], [7.68, 7.61, 5.01], [2.87, 8.48, 1.08], [4.4, 5.82, 1.97], [0.99, 10.55, 6.84], [0.82, 1.32, 10.45], [8.95, 6.46, 2.85], [10.21, 8.36, 6.78], [5.82, 4.14, 4.24], [1.61, 3.35, 2.08], [0.24, 9.26, 0.82], [0.55, 4.05, 4.36], [5.91, 10.53, 10.79], [5.45, 6.66, 4.77], [2.68, 7.29, 8.85], [8.52, 10.3, 10.6], [9.87, 3.93, 2.07], [4.33, 2.94, 0.88], [8.05, 1.44, 6.84]], "Zr": [[2.47, 2.0, 0.81], [3.0, 6.87, 2.89], [0.15, 2.36, 3.3], [5.86, 0.13, 6.87], [8.26, 0.23, 3.7], [4.46, 5.04, 5.54], [10.27, 1.16, 6.38], [5.97, 6.2, 0.77], [5.56, 2.9, 2.61], [10.19, 0.24, 0.72], [7.4, 2.9, 5.47], [2.78, 10.11, 2.72], [9.16, 6.39, 9.96], [8.17, 8.2, 6.83], [6.41, 5.6, 8.25]]}}, "density": {"method": "The volume that VASP's r²SCAN+rVV10 gave after the learned potential's quench.", "known_error": "It was 4% from the measured density (root mean square) in 45 oxide glasses and dense films.", "g_per_cm3": 7.72}, "thermal_conductivity": {"method": "Calculated by the harmonic theory of Allen and Feldman, in r²SCAN+rVV10 without spin, by our plane-wave PAW DFT code. That relaxed the cell's atoms again at its volume, to 0.003 eV/Å, and found its force constants by perturbation theory, at 500 eV and Γ. They were interpolated to 4×4×4 wavevectors, with the long-ranged forces of the Born charges. A mode's diffusivity sums its couplings to the others by the heat flux, and we gave that sum's delta function a Gaussian's standard deviation of 1.1 meV, which is four spacings of the lower half of the modes. The modes have Bose–Einstein statistics, and the structure is frozen at every temperature. Anharmonicity, the long free paths of sound waves, any electrons' heat and a film's interfaces are left out.", "known_error": "It usually reads low, and it failed its check on films. For about 55 bulk oxide glasses at room temperature, it gave a median 0.8 of the measured value, and 0.65 to 1.1 for eight in ten. About a quarter of those were measured as diffusivities, which we multiplied by our own heat capacities. For 19 oxide and nitride films the median was 0.8 too, but that range was 0.5 to 1.6, and it predicted the changes between one laboratory's films no better than assuming none. In–Zn and In–Ga–Zn oxides read 0.45 to 0.75, and no oxide of Hf or Zr could be checked. Other temperatures are nearly unchecked, and the cold values can be much lower still, as Si₃N₄'s was at 100 K.", "at_300_k_w_per_m_k": 0.902, "along_x_y_and_z_at_300_k_w_per_m_k": [0.9, 0.884, 0.923], "by_temperature_w_per_m_k": {"100 K": 0.434, "150 K": 0.61, "200 K": 0.741, "250 K": 0.835, "300 K": 0.902, "400 K": 0.985, "500 K": 1.03, "600 K": 1.06}}, "dielectric_response": {"method": "Perturbation theory in r²SCAN+rVV10 by our DFT code, on a shifted 2×2×2 mesh, with the ions' part from the harmonic modes at Γ. One soft mode can dominate that part in a cell.", "known_error": "These weren't themselves checked against measurements. In 356 oxide cells both constants were a median 2% above those of a method in VASP, whose static constant erred by about 25% against measured oxides. That one was 1.6 to 1.8 times too high for five of nine films with much La or Zr, and only 0.4 to 0.6 of the four highest measured constants, those of Nb₂O₅, SrTa₂O₆, LaLuO₃ and a bismuth borate.", "electronic_dielectric_constant": 4.54, "static_dielectric_constant": 20.4, "mean_born_charges_e": {"Hf": 5.05, "O": -2.53, "Zr": 5.1}}, "run_times": ["r²SCAN+rVV10 relaxation, perturbation theory with a field and Allen–Feldman sums in our DFT code (102 atoms): 834 s on 16 vCPUs (AMD EPYC)."]}